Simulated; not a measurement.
{"formula": "La2Ni4GaAs3", "space_group": "P-4m2", "property": "plasma frequency and Fermi velocity", "method": {"name": "r²SCAN", "program": "The DFT code and BoltzTraP2 26.3.1", "known_error": "In our tests on 28 metals, its plasma frequencies missed the measured ones by 13% in the median and were mostly too high, most of all in the magnets Fe and FeSn, at 1.7 and 2.6 times the measured."}, "notes": ["BoltzTraP2 interpolated the bands from 765 irreducible k-points. The sums over the Fermi surface are at 300 K, without spin–orbit coupling. The plasma frequency is Drude's, unscreened. All electrons are taken to have one mean free path λ, which isn't calculated. Correlations that make electrons heavier are left out."], "structure": {"cell": {"a": 4.173, "c": 9.714}, "sites": [["La", "2g", 0, 0.5, 0.245], ["Ni", "1a", 0, 0, 0], ["Ni", "1b", 0.5, 0.5, 0], ["Ni", "2g", 0, 0.5, 0.6242], ["Ga", "1c", 0.5, 0.5, 0.5], ["As", "1d", 0, 0, 0.5], ["As", "2g", 0, 0.5, 0.8719]], "relaxed_in": "r²SCAN", "starting_structure": "a calculated one from the Alexandria database"}, "values": {"plasma_frequency_eV": 3.89, "rms_fermi_velocity_1e5_m_per_s": 4.51, "resistivity_times_mean_free_path_1e-16_ohm_m2": 15.3, "lowest_plasma_frequency_eV": 3.05, "highest_plasma_frequency_eV": 4.25, "resistivity_times_mean_free_path_along_best_axis_1e-16_ohm_m2": 12.7, "resistivity_times_mean_free_path_along_worst_axis_1e-16_ohm_m2": 26.7}, "ground_state": {"method": "r²SCAN", "program": "dft", "energy_above_hull_meV_per_atom": 50, "magnetic_order": "none"}, "notes_on_the_results": {"notes": ["The plasma frequency is 4.25 eV in the ab plane and 3.05 along c, with a root mean square of 3.89. On their own k-mesh, these sums have 0.48 states per eV and atom at the Fermi level.", "The resistivity times λ is 12.7 × 10⁻¹⁶ Ω m² in the ab plane and 26.7 along c, with a harmonic mean of 15.3."]}, "run_times": {"this_property": ["r²SCAN single point with band energies (10 atoms, 256 k-points, bands at 56 k-points): 48 s on 4 vCPUs (AMD EPYC).", "r²SCAN single point with band energies, 6 runs (10 atoms, 256 k-points): from 14 s (bands at 126 k-points) to 32 s (bands at 765 k-points) on 16 vCPUs (AMD EPYC), summing to 2.5 min.", "BoltzTraP2, band interpolation and Boltzmann transport, 4 runs (10 atoms, 6 bands): from 4 s (56 irreducible k-points) to 7 s (765 irreducible k-points) on 4 vCPUs (AMD EPYC), summing to 19 s.", "Together these used 45 vCPU-minutes."]}}